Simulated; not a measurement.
{"formula": "FeScO3", "space_group": "P6_3/mmc", "property": "magnetic ordering temperature, exchange couplings and magnons", "method": {"name": "r²SCAN linear response, with a classical Monte Carlo", "program": "The DFT code and UppASD 6.0.2"}, "notes": ["These values belong to the calculated collinear order, which may well not be the real one, and another order would have others.", "The spins are turned slightly, with all the electrons free to relax, and the energy is mapped on E = −Σ J e·e over pairs of unit vectors, so a positive J favours parallel spins.", "The response leaves out the U with which the crystal was relaxed.", "The model leaves out anisotropy, which can hold a collinear order against a small gain.", "The Curie–Weiss temperature is much rougher than an ordering temperature, and can have the wrong sign where couplings compete.", "A coupling's neighbours are the number of such pairs that an atom of its first site has, on average.", "With the same couplings, quantum spins S would have mean-field and Curie–Weiss temperatures (S + 1)/S times as large as these classical ones.", "An element's sites are numbered as they come in the structure.", "The remaining notes are on the crystal's structure and ground state.", "Another structure of this formula, one from the Materials Project in space group P6_3cm, lies 10 meV per atom below the crystal.", "In our tests on oxides, the gap in r²SCAN with a U missed measured ones by 0.5 eV on average, and was about as often too wide as too narrow.", "r²SCAN+U can choose the wrong magnetic order, or give one to a crystal that really has none."], "caution": "Some of these results are doubtful; see the notes after them.", "values": {"neel_temperature_K": null, "mean_field_temperature_K": null, "curie_weiss_temperature_K": -1300, "model_keeps_the_order": false, "magnon_bandwidth_meV": null, "mean_spins_with_what_they_induce_μB": {"Fe": 4.72}, "chief_couplings": [{"pair": "Fe–Fe", "distance_Å": 3.31, "neighbours": 6, "spins": "67% opposed", "J_meV": -54.0}, {"pair": "Fe–Fe", "distance_Å": 5.73, "neighbours": 4, "spins": "half opposed", "J_meV": -1.8}, {"pair": "Fe–Fe", "distance_Å": 5.73, "neighbours": 2, "spins": "parallel", "J_meV": 1.2}, {"pair": "Fe–Fe", "distance_Å": 6.25, "neighbours": 6, "spins": "67% opposed", "J_meV": -0.31}, {"pair": "Fe–Fe", "distance_Å": 6.62, "neighbours": 4, "spins": "half opposed", "J_meV": -0.8}, {"pair": "Fe–Fe", "distance_Å": 6.62, "neighbours": 2, "spins": "opposed", "J_meV": -0.3}]}, "structure": {"cell": {"a": 3.309, "c": 11.898}, "sites": [["Fe", "2c", "1/3", "2/3", 0.25], ["Sc", "2a", 0, 0, 0], ["O", "2b", 0, 0, 0.25], ["O", "4f", "1/3", "2/3", 0.0823]], "relaxed_in": "r²SCAN+U (U = 2.5 eV on Fe)", "starting_structure": "a calculated one from the Alexandria database"}, "ground_state": {"method": "r²SCAN+U", "program": "dft", "energy_above_hull_meV_per_atom": 33, "magnetic_order": "antiferromagnetic"}, "notes_on_the_results": {"notes": ["In this calculation it is an insulator. The moments on O1 (0.12 μB) and O2 (0.11 μB) count as induced, and not as spins. Induced moments are by Hirshfeld's partitioning.", "All of one atom's couplings add up to: Fe +144 meV. In such a sum each counts as positive where it favours this order. The model fades them out between 7 and 14 Å, and each sum is of the faded ones, though the chief couplings are given whole. Pairs that the crystal's symmetry relates have different couplings in this order, which no Heisenberg model on a rigid lattice would give. The couplings are therefore averaged, and then add up to: Fe +108 meV. In the model, parallel spins lie 222 meV per spin above this order, with the structure held.", "Cooled in UppASD, the model ends in a spiral or canted state, 26 meV per spin below this order. That gain is 32.2% of the cooled state's energy. In that state the Fe–Fe pairs at 3.31 Å that are parallel in this order have a mean cosine of −0.50, and the Fe–Fe pairs at 3.31 Å that are opposed in this order have a mean cosine of −0.50. That is for the averaged couplings. With those that were calculated, a small turn lowers this order's energy.", "In a classical Monte Carlo (UppASD) the cooled state orders at 186 K, against 616 K in mean field. Since that state isn't the collinear order that was calculated, neither of its temperatures is given as a value. Couplings from small turns may not hold so far from the calculated order, so they suggest only that turning some spins would lower it. In one direction its order has next to no stiffness, since its layers or chains are hardly coupled or since couplings cancel, and a lone layer or chain of such spins never quite orders. So the Monte Carlo's figure is only an estimate: the temperature at which the order spreads across the finite sample that was simulated, or across one of its layers. Whether and where the real crystal orders would depend on its anisotropy and on quantum fluctuations, which are left out.", "The response is on a k-mesh of 75 points, with a smearing of 0.05 eV.", "For Cr, Mn, Fe and Ni, r²SCAN's couplings are usually too strong (judging by Alaei et al., arXiv:2504.15764). Classical spins order too low, which partly hides that in the temperature.", "The remaining notes are on the crystal's structure and ground state.", "A non-collinear magnetic order, of which none was calculated, is likely to be lower.", "In its magnetic order, a distortion shifts atoms by up to 0.02 Å, which is averaged out in the structure that is given."]}, "run_times": {"this_property": ["r²SCAN single point (40 atoms, 36 k-points, spin-polarised, light settings): 15 s on 16 vCPUs (AMD EPYC).", "r²SCAN single point with exchange couplings (40 atoms, 75 k-points, spin-polarised): 4.4 min on 16 vCPUs (Intel Xeon).", "UppASD, classical Heisenberg Monte Carlo temperature scan with the model's ground state (8 spins and 824 couplings per cell, supercells of some thousands of spins): 8.6 min on 2 vCPUs (AMD EPYC).", "Together these used 91 vCPU-minutes."]}}